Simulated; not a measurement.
{"formula": "PbSe", "space_group": "Fm-3m", "property": "a dopant's or impurity's charge states, levels and formation energy", "of": {"defect": "Ti on Pb's site"}, "series": ["Guests on Pb's site in PbSe (Fm-3m)", "Ti on Pb's site in different crystals"], "results": {"r²SCAN+rVV10": {"method": {"name": "r²SCAN+rVV10 supercell at one k-point, searched from several starting structures in PBEsol, corrected for its size, and set against HSE06's band edges", "program": "VASP 6.6.1 for the supercells and the alignment of the band edges, and our DFT code for the host's permittivities, gap in HSE06 and competing phases, with our own scripts for the search, the relaxations and the size correction", "known_error": "As it's run here, against 45 measured levels of 3d metals on a site (19 in Si or Ge), this method was 0.21 eV off on average, or 17% of the gap (101% at worst), and mostly too high, where guessing mid-gap is 24% off. Any that it didn't find in the gap (8) count as at its edge. That missed our pass mark, since it often mistook the change from one guest to another. As it's run here, 30 levels of 3d metals were 0.19 eV from measured ones on average, or 22% of their mean depth, and mostly too high. Any that it didn't find in the gap (1) count as at its edge. For impurities of all sorts it missed our pass mark in Ge, since it lacked over a fifth of the levels and it often mistook the change from one guest to another: 29 levels were 24% of the gap off on average, and mostly too high. The tests of the method as it's run here weren't blind: the calculation, and our rules for which values count, were refined after results on those cases had been seen, though nothing was fitted to them. With earlier builds and no larger supercell, a blind test passed our mark on 28 levels of Ti to Cu, nearly all in tetrahedral semiconductors, whose depths were 0.18 eV from measured ones on average (21% of the mean depth), though both in gaps of over 3.5 eV were 0.8 eV too high. Formation energies were checked only for 8 interstitial 3d metals in Si, and were 0.43 eV (16%) from measured ones on average, and mostly too low.", "formation_energies": "They are VASP's, and aren't shifted to our DFT code's, since no repeat in that code gave one. Only one of the host's elements is set by our DFT code's formation energy of the host. VASP's PAW files here are lighter, and on 247 binary compounds such files' formation energies differed from our DFT code's by 2% on average, but by up to 0.6 eV an ion in oxides."}, "values": {"stable_charges": null, "transition_levels": null, "formation_energy_with_fermi_level_at_valence_band_top_eV": null, "formation_energy_with_fermi_level_in_mid_gap_eV": null}}, "HSE06": {"method": {"name": "HSE06 supercell at one k-point, with the atoms relaxed from where r²SCAN+rVV10 left them after a search in PBEsol, and corrected for its size", "program": "Our DFT code, after the semilocal runs in VASP 6.6.1, with our own scripts for the search, the relaxations and the size correction", "known_error": "As it's run here, against 45 measured levels of 3d metals on a site (19 in Si or Ge), this method was 0.18 eV off on average, or 16% of the gap (101% at worst), where guessing mid-gap is 24% off. Any that it didn't find in the gap (7) count as at its edge. That missed our pass mark, since it often mistook the change from one guest to another. As it's run here, 30 levels of 3d metals were 0.18 eV from measured ones on average, or 21% of their mean depth. Any that it didn't find in the gap (5) count as at its edge. For impurities of all sorts it missed our pass mark in Ge, since it lacked over a fifth of the levels and it often mistook the change from one guest to another: 30 levels were 24% of the gap off on average, and mostly too high. The tests of the method as it's run here weren't blind: the calculation, and our rules for which values count, were refined after results on those cases had been seen, though nothing was fitted to them."}, "values": {"stable_charges": null, "transition_levels": null}}, "DD-RSH-CAM": {"method": {"name": "DD-RSH-CAM supercell at one k-point, with the atoms relaxed from where r²SCAN+rVV10 left them after a search in PBEsol, and corrected for its size", "program": "Our DFT code, after the semilocal runs in VASP 6.6.1, with our own scripts for the search, the relaxations and the size correction", "known_error": "As it's run here, against 42 measured levels of 3d metals on a site (19 in Si or Ge), this method was 0.23 eV off on average, or 19% of the gap (89% at worst), where guessing mid-gap is 24% off. Any that it didn't find in the gap (7) count as at its edge. That missed our pass mark, since it often mistook the change from one guest to another. It gave no value for 3 more. As it's run here, 27 levels of 3d metals were 0.44 eV from measured ones on average, or 51% of their mean depth. We count that as a miss. Any that it didn't find in the gap (7) count as at its edge. It gave no value for 3 more, which may be the harder ones. For impurities of all sorts it missed our pass mark in Ge, since it lacked over a fifth of the levels and it often mistook the change from one guest to another: 30 levels were 23% of the gap off on average, and mostly too high. The tests of the method as it's run here weren't blind: the calculation, and our rules for which values count, were refined after results on those cases had been seen, though nothing was fitted to them."}, "values": {"stable_charges": null, "transition_levels": null}}}, "explaining_quantities": {"about": "These are for the first supercell, and the charges that came out stable, except those whose energy is only an estimate. Each functional relaxes from the last one's structure, and stops once it's predicted to gain under 8 meV more (16 in r²SCAN, after its first step), so distances may be a few hundredths of an Å off its own minimum, or still the last one's. One k-point can split bonds that should be equal, by as much as 6% for a soft centre in a narrow gap, and so a splitting of that size doesn't show a real distortion. A guest's move off its site may be false too. Orbitals are Kohn–Sham ones at the supercell's one k-point, which misses the band edges, and count from that functional's own valence-band top with no correction for the cell's charge, so they aren't transition levels. The nearest atoms needn't all be bonded.", "host_band_edges_on_r²SCAN+rVV10's_structure_with_the_mean_potentials_aligned": {"r²SCAN+rVV10": {"valence_band_top_eV": 0.0, "conduction_band_bottom_eV": 0.57}, "HSE06": {"valence_band_top_eV": -0.12, "conduction_band_bottom_eV": 0.6}}, "r²SCAN+rVV10": {"moments_and_shares": "within VASP's atomic spheres", "nearest_atoms_of_the_replaced_atom_Å": {"Se": [3.07, 3.07, 3.07, 3.07, 3.07, 3.07]}, "by_charge": {"+2": {"is_settled": false, "nearest_atoms_Å": {"Se": [2.61, 2.61, 2.68, 2.68, 2.68, 2.69]}, "guest_off_its_site_Å": 0.02, "largest_move_of_a_host_atom_Å": 0.47, "the_cell's_moment_μB": 0, "highest_filled_orbital": {"eV": -0.44, "percent_on_the_guest": 4}, "lowest_empty_orbital": {"eV": 0.76, "percent_on_the_guest": 80}}, "+1": {"is_settled": false, "nearest_atoms_Å": {"Se": [2.66, 2.66, 2.78, 2.79, 2.79, 2.8]}, "guest_off_its_site_Å": 0.01, "largest_move_of_a_host_atom_Å": 0.42, "the_cell's_moment_μB": 1, "moment_on_the_guest_μB": 0.97, "highest_filled_orbital": {"percent_on_the_guest": 77}, "lowest_empty_orbital": {"eV": 0.91, "percent_on_the_guest": 16}}}}, "HSE06": {"moments_and_shares": "Hirshfeld's and Voronoi's, in our DFT code", "nearest_atoms_of_the_replaced_atom_Å": {"Se": [3.07, 3.07, 3.07, 3.07, 3.07, 3.07]}, "by_charge": {"+2": {"is_settled": false, "nearest_atoms_Å": {"Se": [2.57, 2.58, 2.65, 2.65, 2.65, 2.65]}, "guest_off_its_site_Å": 0.01, "the_cell's_moment_μB": 0, "highest_filled_orbital": {"eV": -0.49, "percent_on_the_guest": 2}, "lowest_empty_orbital": {"eV": 1.08, "percent_on_the_guest": 8}}, "+1": {"is_settled": false, "nearest_atoms_Å": {"Se": [2.62, 2.62, 2.78, 2.78, 2.78, 2.78]}, "guest_off_its_site_Å": 0.0, "largest_move_of_a_host_atom_Å": 0.46, "the_cell's_moment_μB": 1, "moment_on_the_guest_μB": 0.98, "highest_filled_orbital": {"eV": -0.35, "percent_on_the_guest": 16}, "lowest_empty_orbital": {"eV": 1.11, "percent_on_the_guest": 2}}}}, "DD-RSH-CAM": {"moments_and_shares": "Hirshfeld's and Voronoi's, in our DFT code", "nearest_atoms_of_the_replaced_atom_Å": {"Se": [3.07, 3.07, 3.07, 3.07, 3.07, 3.07]}, "by_charge": {"+1": {"is_settled": false, "nearest_atoms_Å": {"Se": [2.62, 2.62, 2.78, 2.78, 2.78, 2.78]}, "guest_off_its_site_Å": 0.0, "largest_move_of_a_host_atom_Å": 0.46, "the_cell's_moment_μB": 1, "moment_on_the_guest_μB": 0.99, "highest_filled_orbital": {"eV": -0.46, "percent_on_the_guest": 4}, "lowest_empty_orbital": {"eV": 0.93, "percent_on_the_guest": 2}}}}}, "structure": {"host": {"relaxed_in": "r²SCAN+rVV10", "relaxed_by": "our DFT code", "cell": {"a": 6.141}, "sites": [["Pb", "4a", 0, 0, 0], ["Se", "4b", 0.5, 0.5, 0.5]], "starting_structure": "a measured one from the Crystallography Open Database"}, "defect_in_r²SCAN+rVV10": {"supercell_vectors_Å": [[9.211, 0.0, -9.211], [0.0, 9.211, -9.211], [9.211, 9.211, 0.0]], "the_16_nearest_atoms_from_the_guest_by_charge_Å": {"+2, not settled": [["Se", 0.01, 2.61, -0.01], ["Se", 0.01, -2.61, -0.01], ["Se", 0.0, -0.02, 2.68], ["Se", -2.68, -0.02, -0.01], ["Se", 2.68, -0.02, -0.03], ["Se", 0.02, -0.02, -2.69], ["Pb", 0.01, 3.04, 3.04], ["Pb", -3.05, 3.05, -0.01], ["Pb", 3.06, 3.05, -0.01], ["Pb", 0.01, 3.05, -3.07], ["Pb", -3.06, -3.07, -0.01], ["Pb", 0.01, -3.07, 3.07], ["Pb", 0.01, -3.07, -3.07], ["Pb", -3.07, -0.01, -3.08], ["Pb", -3.07, -0.01, 3.08], ["Pb", 3.08, 0.0, 3.07]], "+1, not settled": [["Se", 0.0, 2.66, 0.0], ["Se", 0.0, -2.66, 0.0], ["Se", 2.78, 0.01, 0.02], ["Se", -2.79, 0.01, -0.02], ["Se", 0.02, 0.01, 2.79], ["Se", -0.02, 0.01, -2.8], ["Pb", 0.0, -3.04, -3.05], ["Pb", -3.05, -3.04, 0.0], ["Pb", 3.06, -3.04, 0.01], ["Pb", 0.01, -3.04, 3.06], ["Pb", -3.05, 3.06, 0.0], ["Pb", 0.0, 3.06, -3.06], ["Pb", -3.06, 0.01, 3.06], ["Pb", 3.06, 0.01, -3.06], ["Pb", 0.01, 3.06, 3.06], ["Pb", 3.06, 3.06, 0.01]]}}}, "notes": {"on all the methods": ["Charges from +2 to 0 were calculated, in a supercell of 54 atoms whose images lie 13.0 Å apart. There, at one mean-value k-point, away from Γ, VASP relaxed nine defect structures with PBEsol, and then, with r²SCAN+rVV10, the best at each charge that the defect held. A relaxation stops, often at its first step in the second functional, once it is predicted to gain under 4 meV more in the first or 8 meV in the second (16 after its first step), and that gain is counted. One that runs out of steps may have up to 50 meV left. The size correction (after Kumagai and Oba) uses a static permittivity of over 200.", "Only the nearest neighbours are listed, so longer bonds may be left out.", "Every value leaves out spin–orbit coupling, which in r²SCAN+rVV10 narrows the host's gap by 0.54 eV (95%).", "The host was relaxed with its symmetry kept. On a coarser k-mesh that both codes took, VASP's gap with the supercell's PAW files differs from our DFT code's in HSE06 by +0.020 eV (+2.7%), and in DD-RSH-CAM by +0.061 eV (+11.4%). The conduction-band bottom is set by our DFT code's gap, so depths below it from VASP's cells would change by as much against VASP's own.", "DD-RSH-CAM's share of exact exchange comes from the electronic permittivity in r²SCAN, and wasn't made self-consistent. Fitted to the screening in the random-phase approximation on r²SCAN's bands, its inverse range is 1.19 Å⁻¹.", "Spin–orbit coupling closes the host's gap in r²SCAN, or nearly does, and may invert its bands, so that gap's change may understate how far the edges move.", "The search can miss a lower structure. In the quickest 59 settled defects of a random sample, twelve further random starting structures at each charge that they held lowered the least energy at some Fermi level by over 0.1 eV in 8, in r²SCAN's first supercell, and by up to 1.3 eV (26% of that gap). This record's search had no such random structures.", "These energies are the first supercell's alone, at one k-point. ", "To scale any error here, 0.1 eV is 14% of this crystal's gap in HSE06. The tests and other runs of ours that the methods' notes cite mostly used earlier builds of the programs."], "on r²SCAN+rVV10": ["The band edges are HSE06's, by our DFT code, 0.7 eV apart, with the top placed by VASP. Aligned by the mean electrostatic potential, HSE06's valence-band top lies 0.12 eV below r²SCAN+rVV10's, and its conduction-band bottom 0.03 eV above r²SCAN+rVV10's, whose gap is 0.57 eV with the supercell's settings. Unless it is said below, a deep level stays put while those edges move, so its depth changes by that edge's shift.", "The defect's levels aren't settled, since at a charge of +1 a run didn't finish or didn't settle.", "The study goes on without counting those runs of the defect, so none of the numbers below is settled. As the Fermi level rises through the gap, the defect's charge goes from +2 to +1, then 0. (+2/+1) lies 0.50 eV above the valence-band top and 0.22 eV below the conduction-band bottom. (+1/0) isn't settled: at a charge of 0, a further electron may well be held like the one before it, but this method can't show by how much. It isn't known whether the defect can turn negative.", "At a charge of +2, it has 6 Se at 2.61 to 2.69 Å, where Pb had 6 Se at 3.07 Å. At a charge of +1, with one unpaired electron and 89% of the atoms' spin on one Ti, it has 6 Se at 2.66 to 2.80 Å, where Pb had 6 Se at 3.07 Å.", "Formation energy, not settled: 0.33 eV with the Fermi level in mid-gap (−0.39 eV at the valence-band top and 0.83 eV or less at the conduction-band bottom), under the conditions of growth that favour the defect most, with chemical potentials, counted from the elements at 0 K, of −1.45 eV for Ti and 0.00 eV for Pb, in equilibrium with elemental Pb and solid Ti₂Se₃ from the Materials Project. Where the energy is below zero, the defect would form until it had moved the Fermi level.", "At a charge of +1 the defect can capture a hole from the valence-band top, which frees 0.50 eV. Its luminescence isn't settled, since its levels aren't, so these numbers are only for information. The atoms then move, by 2.4 amu^½ Å in mass-weighted distance, and give 0.26 eV to phonons, so the emission peaks at 0.25 eV. Of that relaxation, 0.07 eV is the correction for the cell's size, mostly for the ions' polarisation beyond it. The motion and its forces are only those within the cell. By the forces that set off that motion, the phonons' mean energy is 17 meV, and so the Huang–Rhys factor is 15. That makes the band 0.15 eV wide at half its height in the cold, and 0.28 eV at 300 K. The two states' parabolas cross 0.06 eV up, which is the classical barrier to capture without light. Any error in HSE06's gap passes into these energies.", "At a charge of +1 at least one starting structure didn't settle, or moved atoms too far out for this cell, and is left out. Where Ti has a partly filled d or f shell, its levels are less sure, since r²SCAN misplaces such a shell.", "The chemical potentials rest on energies at 0 K in r²SCAN+rVV10, by our DFT code, of the elements, the host and any competing phases, each relaxed within its symmetry and searched for lower magnetic states in small cells. Those phases were picked from lists of known and predicted crystals by earlier calculations and learned potentials' estimates, so one may have been missed. Unmeasured cells that seem to be only the host with a little of the guest weren't counted.", "The potentials depend on a compound of which our lists have no measured structure. If it isn't really so stable, the defect would usually cost less."], "on HSE06": ["The defect's levels aren't settled, since at a charge of +1 a run didn't finish or didn't settle. The study goes on without counting those runs of the defect, so none of the numbers below is settled.", "Our DFT code then relaxed the perfect cell and three of the defect's structures in HSE06, on the same lattice but without dispersion forces. The perfect cell's atoms hardly moved. The valence-band top is the perfect cell's highest level, moved by HSE06's step from its k-point to the true top, and the gap of 0.7 eV is HSE06's by our DFT code.", "At each structure's end our DFT code searched for a lower electronic state, with the net spin free. The atoms were held in that search, so it can miss a state that is lower only once they have moved. At a charge of 0 it found a state 0.65 eV lower, with a net moment of 2.0 μB, which isn't counted, since a carrier is in a band or a wide orbital there, which gains too much by exchange with itself in so small a cell.", "As the Fermi level rises through the gap, the defect's charge goes from +2 to +1, then 0. (+2/+1) lies 0.14 eV above the valence-band top and 0.58 eV below the conduction-band bottom. (+1/0) isn't settled: at a charge of 0, a further electron may well be held like the one before it, but this method can't show by how much. It isn't known whether the defect can turn negative.", "Counting from the valence-band top, the study from r²SCAN+rVV10's energies, in the same gap, has (+2/+1) at 0.50 eV; (+1/0) not settled.", "At a charge of +2, it has 6 Se at 2.57 to 2.65 Å, where Pb had 6 Se at 3.07 Å. At a charge of +1, with one unpaired electron and 88% of the atoms' spin on one Ti, it has 6 Se at 2.62 to 2.78 Å, where Pb had 6 Se at 3.07 Å.", "The defect's own relaxation in HSE06 gained 0.03 eV at +2, 0.02 eV at +1 and 0.03 eV at 0.", "At a charge of +1 at least one starting structure didn't settle, or moved atoms too far out for this cell, and is left out. Where Ti has a partly filled d or f shell, its levels are less sure, since its starting structures and spins come from semilocal functionals, and a hybrid too can misplace such a shell. That near the valence-band top, and at so high a charge, (+2/+1) may not lie in the gap at all, given the error of the correction for the cell's size.", "These further numbers aren't settled. By HSE06's own states, at +2, +1 and 0, (+1/0) lies 1.05 eV inside the conduction band. The energy of so spread an electron depends on the cell. At its one k-point, the perfect crystal's lowest empty level lies 0.36 eV above the conduction-band bottom, and the electron gains up to 0.08 eV by exchange with itself."], "on DD-RSH-CAM": ["The defect's levels aren't settled, since at a charge of +1 a run didn't finish or didn't settle. The study goes on without counting those runs of the defect, so none of the numbers below is settled.", "Our DFT code then relaxed the perfect cell and three of the defect's structures in DD-RSH-CAM, on the same lattice but without dispersion forces. The perfect cell's atoms hardly moved. The valence-band top is the perfect cell's highest level, moved by DD-RSH-CAM's step from its k-point to the true top, and the gap of 0.5 eV is DD-RSH-CAM's by our DFT code. DD-RSH-CAM's share of exact exchange falls from 100% at short range to 6% at long range, which is the inverse of the crystal's electronic permittivity, and is half way between at 0.4 Å.", "At each structure's end our DFT code searched for a lower electronic state, with the net spin free. The atoms were held in that search, so it can miss a state that is lower only once they have moved. For the states that count it found none more than 0.03 eV lower.", "As the Fermi level rises through the gap, the defect's charge goes from +1 to 0. (+1/0) isn't settled: at a charge of 0, a further electron may well be held like the one before it, but this method can't show by how much. It isn't known whether the defect can turn negative.", "Counting from the valence-band top, the study from r²SCAN+rVV10's energies, in HSE06's gap of 0.7 eV, has (+2/+1) at 0.50 eV; (+1/0) not settled. That puts (+2/+1) 0.22 eV below HSE06's conduction-band bottom.", "At a charge of +1, with one unpaired electron and 88% of the atoms' spin on one Ti, it has 6 Se at 2.62 to 2.78 Å, where Pb had 6 Se at 3.07 Å.", "In DD-RSH-CAM some of the charge is in a band at a charge of 0, so that state is left out.", "The defect's own relaxation in DD-RSH-CAM gained 0.04 eV at +2 and 0.01 eV at +1.", "At a charge of +1 at least one starting structure didn't settle, or moved atoms too far out for this cell, and is left out. Where Ti has a partly filled d or f shell, its levels are less sure, since its starting structures and spins come from semilocal functionals, and a hybrid too can misplace such a shell.", "These further numbers aren't settled. A state at a charge of 0 isn't counted, since some of the charge is in a band. If it is counted, then by DD-RSH-CAM's own states, at +2, +1 and 0, (+1/0) lies 1.23 eV inside the conduction band. The energy of so spread an electron depends on the cell. At its one k-point, the perfect crystal's lowest empty level lies 0.36 eV above the conduction-band bottom, and the electron gains up to 0.10 eV by exchange with itself."]}, "run_times": ["HSE06 single point, with a search for lower states, in our DFT code (54 atoms): 607 s on 8 vCPUs (AMD EPYC).", "HSE06 relaxation, with a search for lower states, in our DFT code, 4 runs (54 atoms): 148 to 3,720 s each on 8 vCPUs (AMD EPYC, Intel Xeon).", "HSE06 band edges of the host in our DFT code (2 atoms): 20 s on 16 vCPUs (Intel Xeon).", "DD-RSH-CAM single point, with a search for lower states, in our DFT code (54 atoms): 365 s on 8 vCPUs (AMD EPYC).", "DD-RSH-CAM relaxation, with a search for lower states, in our DFT code, 4 runs (54 atoms): 186 to 3,803 s each on 8 vCPUs (AMD EPYC, Intel Xeon).", "DD-RSH-CAM band edges of the host in our DFT code (2 atoms): 16 s on 16 vCPUs (Intel Xeon)."]}